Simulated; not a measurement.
{"series": "added S (1 for each (1×1) cell), on bare (100) faces of the class: group IV", "what_changes": "the material, and with it the slab's cell and thickness", "about": "These values are gathered from the members' own records, and the series may have further members that aren't given here. A pair of members is compared in the methods that have both. The methods disagree on it if two put it in opposite orders, each by more than any stated margin, and it's otherwise too close to tell if one is within that margin. Signs are counted likewise. A percentage is null where the mean size is within the margin. Agreement between methods doesn't show that they're right.", "quantities": [{"quantity": "the mean energy of 1/2 S₂(g) → S(surface), in eV", "methods_and_checks": ["r²SCAN+rVV10, on the lowest structures that a search on learned potentials and DFT's relaxations found. A mean or a change counts from the starting surface. RPBE, rev-vdW-DF2 and HSE06 are single points on the r²SCAN+rVV10 structures and lattice, and of those only rev-vdW-DF2 has dispersion. The cell keeps the untreated lattice, so a modified layer can be strained. Energies have no zero-point, thermal or spin–orbit terms, and none is a barrier. Against measurements, r²SCAN+rVV10 overbound atoms on metals by a mean 12% of their bonds (28% for halogens), where RPBE erred by 5%, and its shifts of levels were off by 38%. Both missed our marks. No binding energy was checked on a semiconductor."], "members": [{"member": "bare Ge(100), with buckled dimers (p(2×2)), at 6.3 per nm²", "note": "Back bonds broken in the cell: 6. Added atoms that lie beneath a neighbour: 0. Atoms other than H, N, O, S and halogens that lie over 1.2 Å from the starting places that they best match: 3 Ge (up to 4.6 Å). New bonds among the surface's own atoms: 1 Ge–Ge.", "r²SCAN+rVV10": -1.85, "RPBE": -1.36, "rev-vdW-DF2": -1.71, "HSE06": -1.68}, {"member": "bare Si(100), with buckled dimers (p(2×2)), at 6.8 per nm²", "note": "Back bonds broken in the cell: 6. Added atoms that lie beneath a neighbour: 0. Atoms other than H, N, O, S and halogens that lie over 1.2 Å from the starting places that they best match: 4 Si (up to 3.9 Å). New bonds among the surface's own atoms: 2 Si–Si.", "r²SCAN+rVV10": -2.5, "RPBE": -2.0, "rev-vdW-DF2": -2.37, "HSE06": -2.35}], "agreement": {"margin": 0.03, "all methods": {"on_each_member's_sign": {"agree": 2, "disagree": 0}, "on_each_pair's_order": {"agree": 1, "disagree": 0}}, "RPBE against r²SCAN+rVV10": {"on_each_member's_sign": {"agree": 2, "disagree": 0}, "on_each_pair's_order": {"agree": 1, "disagree": 0}, "mean_difference": 0.495, "mean_absolute_difference_as_percent_of_the_mean_size": 22.8, "mean_absolute_difference_in_changes_between_members_as_percent_of_their_mean_size": 1.5}, "rev-vdW-DF2 against r²SCAN+rVV10": {"on_each_member's_sign": {"agree": 2, "disagree": 0}, "on_each_pair's_order": {"agree": 1, "disagree": 0}, "mean_difference": 0.135, "mean_absolute_difference_as_percent_of_the_mean_size": 6.2, "mean_absolute_difference_in_changes_between_members_as_percent_of_their_mean_size": 1.5}, "HSE06 against r²SCAN+rVV10": {"on_each_member's_sign": {"agree": 2, "disagree": 0}, "on_each_pair's_order": {"agree": 1, "disagree": 0}, "mean_difference": 0.16, "mean_absolute_difference_as_percent_of_the_mean_size": 7.4, "mean_absolute_difference_in_changes_between_members_as_percent_of_their_mean_size": 3.1}}}, {"quantity": "the rise of the vacuum level over the slab's inside, in eV", "methods_and_checks": ["r²SCAN+rVV10, on the lowest structures that a search on learned potentials and DFT's relaxations found. A mean or a change counts from the starting surface. RPBE, rev-vdW-DF2 and HSE06 are single points on the r²SCAN+rVV10 structures and lattice, and of those only rev-vdW-DF2 has dispersion. The cell keeps the untreated lattice, so a modified layer can be strained. Energies have no zero-point, thermal or spin–orbit terms, and none is a barrier. Against measurements, r²SCAN+rVV10 overbound atoms on metals by a mean 12% of their bonds (28% for halogens), where RPBE erred by 5%, and its shifts of levels were off by 38%. Both missed our marks. No binding energy was checked on a semiconductor. A rebuilt layer's shift of levels depends on the structure that its search ended in, which all the methods share. In 76 such layers a second search moved it by a mean 22% (0.24 eV) in r²SCAN+rVV10, and by up to 2 eV, with a change of sign. It moved 78 plain overlayers' shifts by a mean 4%, and seven of those by 0.05 to 0.5 eV."], "members": [{"member": "bare Ge(100), with buckled dimers (p(2×2)), at 6.3 per nm²", "r²SCAN+rVV10": 0.79, "RPBE": 0.83, "rev-vdW-DF2": 0.85, "HSE06": 0.88}, {"member": "bare Si(100), with buckled dimers (p(2×2)), at 6.8 per nm²", "r²SCAN+rVV10": 0.58, "RPBE": 0.58, "rev-vdW-DF2": 0.61, "HSE06": 0.66}], "agreement": {"margin": 0.03, "all methods": {"on_each_member's_sign": {"agree": 2, "disagree": 0}, "on_each_pair's_order": {"agree": 1, "disagree": 0}}, "RPBE against r²SCAN+rVV10": {"on_each_member's_sign": {"agree": 2, "disagree": 0}, "on_each_pair's_order": {"agree": 1, "disagree": 0}, "mean_difference": 0.02, "mean_absolute_difference_as_percent_of_the_mean_size": 2.9, "mean_absolute_difference_in_changes_between_members_as_percent_of_their_mean_size": 19.0}, "rev-vdW-DF2 against r²SCAN+rVV10": {"on_each_member's_sign": {"agree": 2, "disagree": 0}, "on_each_pair's_order": {"agree": 1, "disagree": 0}, "mean_difference": 0.045, "mean_absolute_difference_as_percent_of_the_mean_size": 6.6, "mean_absolute_difference_in_changes_between_members_as_percent_of_their_mean_size": 14.3}, "HSE06 against r²SCAN+rVV10": {"on_each_member's_sign": {"agree": 2, "disagree": 0}, "on_each_pair's_order": {"agree": 1, "disagree": 0}, "mean_difference": 0.085, "mean_absolute_difference_as_percent_of_the_mean_size": 12.4, "mean_absolute_difference_in_changes_between_members_as_percent_of_their_mean_size": 4.8}}}]}